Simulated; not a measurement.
{"fragment": "cyclo[CH(SiCl)CHCHCHCH]", "formula": "SiC5H5Cl", "face": "CoSi(100)", "about": "Part of a network of reactions for the thermal atomic layer deposition of CoSi on itself. The slab was cut from the crystal at rev-vdW-DF2's lattice (a = 4.419 Å), and is 7.5 Å thick, with its lowest 50% of atoms held and Co and Si outermost. In rev-vdW-DF2 it had the lowest surface energy, by only 1 to 3%, of 29 endings of 6 low-index faces that aren't polar, each in its smallest cell, at chemical potentials midway between those of the film's equilibria with its two neighbouring solids. In rev-vdW-DF2's tests of this slab with Cl, CO and an adatom, a finer k-mesh than the energies' moved an energy of adsorption by up to 0.008 eV (0.5%), a wider cell (where the site was the same) by 0.005 eV (0.3%), and more held layers by 0.01 eV (0.7%), where the percentages are of those energies' mean size. The clean slab has no moment in rev-vdW-DF2, but r²SCAN+rVV10 has a magnetic state that is 20 meV an atom lower, which isn't used.", "method": "Plane-wave PAW DFT. rev-vdW-DF2 made the structures and vibrations, from starts that learned potentials proposed, and r²SCAN+rVV10, optB88-vdW and RPBE are single points on those structures. optB88-vdW is close kin to rev-vdW-DF2, so their agreement shows little, and RPBE has no dispersion, so it binds large fragments too weakly. A star marks what is adsorbed. Each fragment is alone in its cell on a clean face, where a film that grows is crowded and rough. Energies are electronic, with no zero-point energy unless they say so. The slab is Co48Si48, with its lowest 48 atoms held, in a cell of 1.17 nm² by 25 Å, with a dipole correction. Its k-mesh is 2×2 shifted for structures and 3×3 for energies, which are extrapolated from a Gaussian smearing of 0.2 eV. Each energy had a search for lower electronic states. rev-vdW-DF2's also tested for a magnet, and the other methods have spin only where it found one. Free molecules and solids were relaxed in rev-vdW-DF2 too, in cells and meshes of their own, and each method has one cutoff for them and the slab. Atoms count as bonded within 1.22 times the sum of their covalent radii plus 0.1 Å, and hollows of different stacking aren't told apart. Wavenumbers are with the slab held still, so by the reduced mass the stretch of a bond to one of its atoms is too low, by up to about half where that atom is much the lighter.", "search": "The learned potential PET-MAD relaxed 112 starts, which were made by docking it at random sites. It then tried 96 changes to the lowest. Another learned potential relaxed 144 more starts. DFT relaxed 5 of the proposed structures.", "known_errors": ["Against 9 binding energies of H, O and small molecules on Ru, Rh and Ir, derived from measurements, the mean absolute error was 0.33 eV (29% of the mean size) in rev-vdW-DF2, 0.49 (43%) in r²SCAN+rVV10, 0.33 (29%) in optB88-vdW and 0.29 (25%) in RPBE. In rev-vdW-DF2, all of them were too strong. RPBE's error is mostly that of NH₃ and two alkanes, which it binds too weakly or not at all. In rev-vdW-DF2, 7 differences between them of over 0.2 eV (0.61 on average) were 25% off, and 100% had the right sign. So rev-vdW-DF2 missed our pass mark (0.2 eV and 25%, with differences under 50% off and 85% right in sign). Trends between faces are barely tested. No measured case had a halogen, a precursor or a large ligand, or was on Mo or a compound.", "A random 75 early fragments were searched again, about three times as hard and from another seed. In rev-vdW-DF2 that found a state over 0.1 eV lower (3% of a mean formation energy) in 6 of them, by at most 0.8 eV. The larger ones among them had had about 50 to 65 starts on PET-MAD, where later ones have 112."], "first_starts_that_became_something_else_on_PET-MAD": {"[Cl][Si]1[CH]2[CH][CH][CH][CH]21*": 20, "(Cp)* + SiCl*": 5}, "formation_energy_eV": {"reaction": "HCl(g) + SiH4(g) + 5 CH4(g) → cyclo[CH(SiCl)CHCHCHCH]* + 10 H2(g)", "rev-vdW-DF2": 3.01, "r²SCAN+rVV10": 3.57, "optB88-vdW": 3.15, "RPBE": 5.34, "range": "2.33 eV, 62% of their mean size (0.56 eV without RPBE)", "signs": "agree"}, "in_rev-vdW-DF2": {"bonded": "Cl to 1 Co; Si to 2 Co and 3 Si; C to 1 Co (×2)", "bonds_to_the_slab_Å": {"Cl1–Co(s)": [2.5], "Si2–Co(s)": [2.27, 2.28], "Si2–Si(s)": [2.64, 2.77, 2.88], "C9–Co(s)": [2.12], "C11–Co(s)": [2.17]}, "own_bonds_Å": {"Cl1–Si2": 2.25, "Si2–C3": 1.95, "C3–C5": 1.5, "C5–C7": 1.37, "C7–C9": 1.45, "C3–C11": 1.52, "C9–C11": 1.43}, "bader_charge_e": -0.11, "bader_charges_e": {"Cl1": -0.67, "Si2": 1.27, "C3": -0.58, "C5": -0.09, "C7": -0.03, "C9": -0.12, "C11": -0.12}, "work_function_eV": {"clean": 4.79, "with_it": 4.44}, "d_band_centre_of_the_bonded_atoms_when_clean_eV": -1.12, "largest_move_of_a_slab_atom_Å": 0.21, "wavenumbers_cm-1": "83 87 109 129 148 165 217 233 265 302 363 421 548 659 742 751 782 799 867 900 943 959 1003 1017 1048 1087 1167 1241 1336 1347 1484 2902 3068 3087 3103 3124", "poses_and_their_eV_above_it_on_the_structures_mesh": [["Cl to 1 Co; Si to 2 Co and 3 Si; C to 1 Co (×2)", 0.0], ["Si to 2 Co and 2 Si; C to 1 Si; C to 1 Co (×3)", 0.04], ["Cl to 1 Co; Si to 2 Co and 2 Si; C to 1 Co; C to 1 Co and 1 Si", 0.1], ["Cl to 1 Co; Si to 2 Co and 3 Si; C to 1 Co (×2)", 0.14], ["Cl to 1 Co; Si to 2 Co and 2 Si; C to 1 Si; C to 1 Co (×3)", 0.16]], "structure_Å": "Cl1 0.00 0.00 2.32; Si2 1.84 -0.84 1.32; C3 3.20 -0.21 2.56; H4 3.00 -0.78 3.48; C5 3.19 1.27 2.80; H6 2.30 1.83 3.10; C7 4.44 1.79 2.60; H8 4.70 2.84 2.69; C9 5.36 0.75 2.17; H10 6.44 0.81 2.32; C11 4.62 -0.47 2.08; H12 5.05 -1.45 2.28; Co(s) -0.97 0.25 0.03; Co(s) 1.52 -0.24 -0.85; Si(s) 3.67 -1.22 -0.71; Si(s) -0.10 -1.92 -0.11; Si(s) 3.05 1.38 -0.04; Co(s) 2.06 -2.69 0.02; Co(s) 5.19 0.25 0.11"}, "run_times": ["a search for a fragment's poses with the learned potential PET-MAD (108 atoms): 1,024 s on 16 vCPUs (AMD EPYC).", "relaxations with a learned potential, and not DFT (108 atoms): 33 s on one shared H100.", "rev-vdW-DF2 relaxation of a slab, 6 runs (96 to 108 atoms): 26 to 190 s each on 16 vCPUs (AMD EPYC).", "rev-vdW-DF2 single point on a slab, with a search for lower electronic states, 4 runs (96 to 108 atoms): 18 to 776 s each on 16 vCPUs (AMD EPYC).", "r²SCAN+rVV10 single point on a slab, with a search for lower electronic states, 2 runs (96 to 108 atoms): 173 to 225 s each on 16 vCPUs (AMD EPYC, Intel Xeon).", "optB88-vdW single point on a slab, with a search for lower electronic states, 2 runs (96 to 108 atoms): 42 to 79 s each on 16 vCPUs (AMD EPYC).", "RPBE single point on a slab, with a search for lower electronic states, 2 runs (96 to 108 atoms): 36 to 63 s each on 16 vCPUs (AMD EPYC).", "rev-vdW-DF2 force constants of an adsorbate by finite differences in the DFT code, 2 runs (108 atoms): 888 to 1,055 s each on 16 vCPUs (AMD EPYC)."]}